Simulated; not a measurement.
{"material": "amorphous SiO₂/largely crystalline HfO₂ with an oxide layer of 50% Pa and 50% Ta, at 3.6×10¹⁴ cations/cm²", "family": "thinner and thicker dipole layers between amorphous silica and largely crystalline hafnia", "design": {"dopant": "Ta", "codopant": "Pa", "share": 50, "cations": 4}, "added_cations_1e14_per_cm2": {"Pa": 1.81, "Ta": 1.81}, "method": "Learned potentials made this structure. NEP89 quenched the two films, and PET-MAD relaxed them, and then, with every mass set to 25 u, melted the middle of the stack at 5000 K, held it at 3200 K for 4.5 ps, cooled it to 1400 K in 9 ps and then to 100 K, and relaxed it. r²SCAN at 500 eV (PAW, Γ point, dipole correction) then relaxed it for up to 12 steps, towards 0.12 eV/Å. Atoms tagged 0 stayed where the potentials put them, and those tagged 2 moved as one body. The undoped stacks' and crystalline oxides' values were calculated beforehand in the DFT code, with the same PAW files. A threshold shift is the vacuum step of a blank, which is the same stack with a layer of HfO₂, less this stack's. The blank's layer has as many cations as this one. What HSE06 adds to the blank is taken from a blank with eight. No cell was tested for whether bonds still join the silica to the hafnia.", "check_against_measurements": "At this dose the method failed its check. With La, Al and Y, mean shifts from the blank were 0.165 V off, where predicting no shift gives 0.166, though the three came out in the measured order. From the stack with no layer, which wasn't the check's zero, they were 0.05 V off. The measured values were interpolated or scaled from other doses, and the other elements and quantities are unchecked at this one. No measured shift was compared for Pa. Measured with Ta alone, in other stacks: about +0.1 V from a cap of unknown dose (Sato et al., VLSI Symposium 2008).", "limits": "There is no silicon channel, gate metal or fixed charge, and the layer was put at the interface by hand. The potentials have no explicit long-range electrostatics. PET-MAD's energies favour large dipoles more than r²SCAN's do, so it probably exaggerates differences between layers. The slab's free faces can set its gap. The melt's height is fixed by an assumed volume for each oxide, which the added thickness mostly repeats.", "note": "This is one small glass. Its step scatters from glass to glass by 0.6 to 1.2 V, depending on the layer, so only the mean of many is a prediction. A state's shares are as the DFT code divides it among the atoms, and another division would give other shares.", "zero_of_the_shifts": "The blank only adds HfO₂ to HfO₂, which should shift nothing, yet its vacuum step lies 0.21 ± 0.05 V from that of the stack with no layer, for an unknown cause. So the zero of these shifts is unsure by about that much, and those from the blank were mostly more negative than the measured ones.", "threshold_shift_of_all_cells_V": {"mean": -0.216, "standard_error": 0.064, "cells": 125, "mean_from_the_stack_with_no_layer": -0.003}, "r2SCAN": {"vacuum_step_hafnia_less_silica_eV": -1.961, "slab_gap_eV": 1.994, "highest_filled_state_shares": {"O": 0.95, "Si": 0.05, "Hf": 0.0, "Ta": 0.0, "Pa": 0.0}, "lowest_empty_state_shares": {"O": 0.08, "Si": 0.0, "Hf": 0.0, "Ta": 0.0, "Pa": 0.92}, "threshold_shift_V": 0.732, "largest_force_left_eV_per_angstrom": 0.104, "dopants": {"Pa": {"effective_coordination_number": 4.83, "oxygen_bond_angstrom": 2.131, "share_of_its_oxygens_on_Si": 0.27, "share_of_its_oxygens_on_Hf": 0.55}, "Ta": {"effective_coordination_number": 5.32, "oxygen_bond_angstrom": 1.966, "share_of_its_oxygens_on_Si": 0.42, "share_of_its_oxygens_on_Hf": 0.58}}, "Si_O_Si_bridges": 43, "oxygens_on_one_Si": 11, "O_O_bonds": 0}, "structure_from_the_learned_potentials": {"cell_angstrom": [10.5, 10.5, 28.0], "elements": "O Si Si O O O Si O O O O Si O Si Si O Si Si O O O Si Si O O O O O O O O O Si O O O Si Si O O O Si O O O O Si O Si O Si O O O O Si O O Si Si O O Si Si O O Si O Si O O O Hf O O Hf O O Hf O O O Hf Hf Hf O O Hf O O Hf O O Hf O O O Hf O O O O O O Hf Hf O O O O O O O O O O O Hf Hf O O O O O O Hf Hf O O Hf O O Hf Hf Hf O O O O Hf O Hf Hf Hf O Ta O Pa O Pa O O O O O O Ta O", "tags": "11011110011110101111101110110111100101000000001100000110011111001001000012212211222112212211122211111112211121121222122111212212221122222111122111111111111111", "positions_angstrom": [[3.948, 1.255, 9.227], [1.858, 8.497, 9.341], [0.545, 3.571, 8.741], [2.16, 2.964, 14.373], [0.306, 4.62, 9.89], [2.627, 1.521, 11.467], [5.272, 5.705, 15.154], [4.433, 6.752, 5.154], [5.133, 9.379, 5.65], [9.25, 10.057, 10.64], [4.885, 5.563, 9.415], [9.671, 5.435, 10.676], [7.495, 8.458, 11.882], [8.955, 9.348, 6.791], [5.977, 8.405, 15.659], [5.259, 4.156, 5.21], [0.558, 7.648, 11.797], [8.799, 9.428, 12.055], [2.066, 7.558, 12.33], [5.167, 9.086, 9.997], [8.839, 4.316, 11.427], [8.358, 6.497, 8.044], [2.492, 1.155, 9.886], [5.822, 5.524, 12.099], [4.464, 3.157, 12.432], [4.256, 7.725, 7.591], [8.818, 6.373, 9.616], [10.339, 6.218, 11.889], [6.817, 6.023, 7.968], [6.963, 2.99, 12.242], [10.116, 8.655, 12.617], [6.302, 6.966, 14.933], [5.335, 0.27, 9.531], [9.848, 2.943, 7.767], [9.446, 10.3, 8.005], [2.014, 9.478, 14.356], [4.066, 5.213, 5.588], [5.784, 4.017, 12.782], [5.896, 3.523, 7.62], [5.955, 1.586, 5.695], [10.474, 4.151, 5.477], [6.244, 3.152, 6.074], [1.408, 8.662, 7.828], [2.59, 8.597, 5.587], [10.284, 9.016, 5.865], [8.441, 7.936, 7.364], [7.852, 3.168, 10.892], [8.73, 2.016, 10.11], [6.064, 0.06, 6.308], [7.864, 3.404, 5.888], [1.165, 8.214, 6.294], [2.559, 4.74, 5.14], [1.379, 4.453, 7.644], [7.027, 0.318, 9.533], [4.293, 8.428, 15.454], [1.242, 4.994, 6.092], [0.971, 6.608, 6.123], [2.827, 7.095, 9.424], [4.112, 1.552, 12.203], [8.609, 0.447, 9.453], [1.398, 2.231, 9.237], [6.935, 3.974, 9.819], [9.262, 3.897, 6.552], [3.867, 6.323, 8.381], [2.169, 10.02, 9.812], [5.434, 0.229, 7.808], [4.122, 8.143, 5.993], [0.608, 8.017, 10.232], [6.134, 4.733, 8.682], [9.126, 5.378, 7.194], [7.634, 10.082, 6.151], [3.843, 5.244, 7.187], [3.786, 7.635, 17.457], [5.614, 7.65, 21.043], [5.613, 10.373, 20.849], [2.067, 10.234, 18.622], [9.114, 7.649, 21.041], [7.366, 5.163, 22.804], [1.976, 4.636, 15.339], [2.823, 3.78, 16.954], [9.116, 10.373, 20.85], [0.363, 2.723, 22.854], [9.114, 3.87, 22.431], [10.466, 2.384, 17.2], [2.148, 1.023, 14.798], [3.863, 5.164, 22.804], [9.112, 2.399, 21.041], [5.807, 9.886, 18.782], [3.863, 7.972, 22.856], [7.363, 2.722, 22.86], [9.126, 10.056, 18.848], [0.434, 1.033, 19.028], [0.529, 3.708, 18.692], [9.115, 9.12, 22.433], [0.364, 7.972, 22.856], [0.365, 10.414, 22.807], [0.268, 3.974, 16.044], [4.011, 2.306, 17.73], [9.627, 9.048, 15.904], [3.812, 0.922, 13.684], [7.354, 5.744, 19.126], [7.552, 8.943, 18.971], [0.429, 6.222, 19.208], [0.363, 5.164, 22.804], [2.114, 3.87, 22.431], [9.273, 5.086, 18.676], [5.043, 5.79, 16.806], [3.632, 1.079, 19.232], [7.364, 10.412, 22.807], [3.867, 9.062, 18.891], [5.844, 4.362, 14.423], [9.116, 5.123, 20.847], [5.83, 3.37, 17.578], [2.115, 10.372, 20.849], [5.614, 5.124, 20.848], [5.614, 2.399, 21.044], [8.697, 3.308, 17.758], [5.614, 3.87, 22.431], [7.363, 6.535, 21.331], [3.726, 5.919, 14.616], [3.886, 3.757, 19.186], [5.772, 8.339, 17.31], [2.114, 2.398, 21.042], [7.309, 1.024, 19.19], [3.864, 2.723, 22.857], [3.864, 1.283, 21.332], [5.512, 5.034, 18.699], [7.364, 7.972, 22.858], [2.113, 5.124, 20.848], [2.114, 9.12, 22.432], [8.999, 0.746, 17.23], [3.94, 6.352, 19.147], [0.363, 6.534, 21.33], [5.615, 9.12, 22.433], [0.362, 1.284, 21.331], [2.113, 7.65, 21.04], [3.864, 10.414, 22.808], [0.277, 8.96, 18.666], [2.177, 6.219, 17.209], [2.149, 4.874, 18.751], [4.471, 8.08, 12.848], [7.363, 1.284, 21.333], [3.863, 6.535, 21.33], [7.224, 1.944, 17.281], [5.477, 0.794, 17.316], [2.838, 7.869, 14.045], [2.163, 8.84, 17.049], [5.635, 7.563, 11.31], [1.378, 6.774, 14.85], [0.341, 7.595, 16.791], [0.05, 1.112, 15.258], [8.613, 0.045, 13.228], [9.289, 6.3, 17.097], [2.385, 1.11, 16.883], [7.061, 9.519, 15.318], [5.204, 0.778, 11.263], [8.763, 0.149, 15.096], [7.663, 1.658, 15.37]]}, "structure_after_r2SCAN": {"cell_angstrom": [10.5, 10.5, 28.0], "elements": "O Si Si O O O Si O O O O Si O Si Si O Si Si O O O Si Si O O O O O O O O O Si O O O Si Si O O O Si O O O O Si O Si O Si O O O O Si O O Si Si O O Si Si O O Si O Si O O O Hf O O Hf O O Hf O O O Hf Hf Hf O O Hf O O Hf O O Hf O O O Hf O O O O O O Hf Hf O O O O O O O O O O O Hf Hf O O O O O O Hf Hf O O Hf O O Hf Hf Hf O O O O Hf O Hf Hf Hf O Ta O Pa O Pa O O O O O O Ta O", "tags": "11011110011110101111101110110111100101000000001100000110011111001001000012212211222112212211122211111112211121121222122111212212221122222111122111111111111111", "positions_angstrom": [[3.833, 1.061, 9.179], [1.798, 8.439, 9.347], [0.545, 3.571, 8.741], [2.274, 3.069, 14.162], [0.334, 4.674, 9.852], [2.681, 1.493, 11.463], [5.378, 5.811, 14.959], [4.433, 6.752, 5.154], [5.133, 9.379, 5.65], [9.383, 10.056, 10.568], [4.899, 5.584, 9.415], [9.662, 5.398, 10.664], [7.581, 8.541, 11.836], [8.955, 9.348, 6.791], [6.12, 8.506, 15.422], [5.259, 4.156, 5.21], [0.551, 7.571, 11.754], [8.916, 9.468, 11.985], [2.089, 7.505, 12.204], [5.078, 9.077, 10.015], [8.908, 4.192, 11.36], [8.358, 6.497, 8.044], [2.412, 1.071, 9.899], [5.964, 5.583, 12.01], [4.498, 3.29, 12.232], [4.256, 7.725, 7.591], [8.761, 6.346, 9.64], [10.278, 6.173, 11.92], [6.817, 6.023, 7.968], [6.991, 2.985, 12.226], [10.179, 8.637, 12.579], [6.419, 7.054, 14.697], [5.323, 0.228, 9.491], [9.848, 2.943, 7.767], [9.446, 10.3, 8.005], [2.141, 9.6, 14.098], [4.066, 5.213, 5.588], [5.844, 4.068, 12.675], [5.896, 3.523, 7.62], [5.955, 1.586, 5.695], [10.474, 4.151, 5.477], [6.244, 3.152, 6.074], [1.408, 8.662, 7.828], [2.59, 8.597, 5.587], [10.284, 9.016, 5.865], [8.441, 7.936, 7.364], [7.843, 3.112, 10.846], [8.605, 1.937, 10.02], [6.064, 0.06, 6.308], [7.864, 3.404, 5.888], [1.165, 8.214, 6.294], [2.559, 4.74, 5.14], [1.379, 4.453, 7.644], [7.051, 0.024, 9.497], [4.437, 8.546, 15.23], [1.242, 4.994, 6.092], [0.971, 6.608, 6.123], [2.795, 7.061, 9.397], [4.213, 1.661, 12.075], [8.6, 0.366, 9.406], [1.355, 2.217, 9.291], [6.922, 3.983, 9.828], [9.262, 3.897, 6.552], [3.867, 6.323, 8.381], [2.017, 9.948, 9.93], [5.434, 0.229, 7.808], [4.122, 8.143, 5.993], [0.533, 7.868, 10.171], [6.134, 4.733, 8.682], [9.126, 5.378, 7.194], [7.634, 10.082, 6.151], [3.843, 5.244, 7.187], [3.958, 7.745, 17.242], [5.81, 7.744, 20.799], [5.809, 10.467, 20.606], [2.26, 10.336, 18.396], [9.309, 7.743, 20.798], [7.561, 5.257, 22.56], [2.102, 4.734, 15.116], [2.961, 3.864, 16.724], [9.312, 10.467, 20.606], [0.559, 2.816, 22.61], [9.309, 3.964, 22.187], [10.655, 2.499, 16.991], [2.3, 1.125, 14.581], [4.059, 5.258, 22.56], [9.308, 2.493, 20.798], [5.994, 9.996, 18.541], [4.059, 8.066, 22.612], [7.559, 2.816, 22.616], [9.322, 10.161, 18.587], [0.62, 1.141, 18.804], [0.716, 3.812, 18.489], [9.311, 9.213, 22.189], [0.56, 8.066, 22.612], [0.56, 10.508, 22.563], [0.41, 4.112, 15.866], [4.191, 2.418, 17.498], [9.749, 9.213, 15.948], [4.045, 1.06, 13.582], [7.537, 5.851, 18.904], [7.738, 9.06, 18.731], [0.614, 6.342, 18.936], [0.558, 5.258, 22.56], [2.31, 3.963, 22.187], [9.44, 5.176, 18.445], [5.182, 5.908, 16.601], [3.827, 1.19, 18.996], [7.559, 10.506, 22.563], [4.057, 9.176, 18.664], [5.897, 4.411, 14.306], [9.311, 5.217, 20.603], [6.007, 3.498, 17.36], [2.31, 10.466, 20.606], [5.81, 5.218, 20.604], [5.81, 2.493, 20.8], [8.87, 3.434, 17.548], [5.81, 3.964, 22.187], [7.559, 6.629, 21.087], [3.838, 6.026, 14.42], [4.066, 3.864, 18.947], [5.942, 8.443, 17.073], [2.31, 2.492, 20.798], [7.503, 1.129, 18.956], [4.06, 2.817, 22.613], [4.059, 1.377, 21.088], [5.694, 5.148, 18.472], [7.56, 8.065, 22.614], [2.309, 5.217, 20.604], [2.31, 9.213, 22.188], [9.178, 0.929, 17.027], [4.124, 6.465, 18.922], [0.559, 6.628, 21.086], [5.81, 9.214, 22.189], [0.558, 1.378, 21.087], [2.309, 7.744, 20.796], [4.059, 10.507, 22.564], [0.492, 9.071, 18.511], [2.366, 6.322, 16.981], [2.335, 4.973, 18.51], [4.509, 8.098, 12.652], [7.559, 1.378, 21.089], [4.059, 6.629, 21.086], [7.396, 2.084, 17.074], [5.667, 0.91, 17.092], [2.927, 7.961, 13.856], [2.325, 8.924, 16.843], [5.788, 7.581, 11.209], [1.472, 6.902, 14.717], [0.504, 7.68, 16.677], [0.218, 1.219, 15.06], [8.795, 0.157, 13.083], [9.438, 6.405, 16.894], [2.566, 1.198, 16.661], [7.224, 9.598, 15.082], [5.314, 0.954, 11.095], [8.929, 0.252, 14.952], [7.821, 1.756, 15.169]]}, "run_times": ["melt and quench of 2 cells with the learned potential PET-MAD, 64 runs (158 atoms): 1,996 to 6,061 s each on 4 vCPUs (AMD EPYC, Intel Xeon).", "r²SCAN relaxation, 128 runs (158 atoms): 222 to 3,724 s each on 16 vCPUs (AMD EPYC, Intel Xeon).", "HSE06 single point, 4 runs (158 atoms): 370 to 707 s each on 16 vCPUs (AMD EPYC, Intel Xeon)."]}